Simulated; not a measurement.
{"formula": "RbLiNbCl6", "space_group": "P-31c", "property": "effective masses", "method": {"name": "r²SCAN+rVV10 without spin–orbit coupling or phonons, as the bare bands' conductivity masses, averaged over each edge's carriers at 300 K", "program": "The DFT code and BoltzTraP2 26.3.1"}, "notes": ["A carrier's mass is the harmonic mean over directions.", "The distance to the next band is the least at one k-point, among the states within 0.1 eV of the edge.", "A density-of-states mass is that of one band with both spins which would hold as many carriers.", "The moments are held in their order, which a real crystal may have lost at 300 K. Another order, even of nearly the same energy, can halve or double a heavy mass.", "Coordinates of k are in the reciprocal axes of the conventional cell.", "The remaining notes are on the crystal's structure and ground state.", "Without a U, the gap in r²SCAN+rVV10 of a compound with moments on an open d shell can be several times too narrow.", "r²SCAN+rVV10 can choose the wrong magnetic order, or give one to a crystal that really has none."], "caution": "Some of these results are doubtful; see the notes after them.", "structure": {"cell": {"a": 6.471, "c": 14.218}, "sites": [["Rb", "2b", 0, 0, 0], ["Li", "2c", "1/3", "2/3", 0.25], ["Nb", "2d", "2/3", "1/3", 0.25], ["Cl", "12i", 0.0115, 0.3781, 0.6519]], "relaxed_in": "r²SCAN+rVV10", "starting_structure": "a calculated one from the Alexandria database"}, "values": {"electron_mass_mₑ": 17, "electron_masses_by_direction_mₑ": {"in the ab plane": 13, "along c": 47}, "electron_density_of_states_mass_mₑ": 11, "effective_density_of_conduction_states_at_300_K_per_cm3": 9.1e+20, "conduction_bottom_at": "M", "distance_to_the_next_conduction_band_of_its_spin_eV": 0.0, "distance_to_the_conduction_bottom_of_the_other_spin_eV": 0.44, "hole_mass_mₑ": 20, "hole_masses_by_direction_mₑ": {"in the ab plane": 15, "along c": 44}, "hole_density_of_states_mass_mₑ": 13, "effective_density_of_valence_states_at_300_K_per_cm3": 1.2e+21, "valence_top_at": "near k = (0.3, 0.3, 0.06)", "distance_to_the_next_valence_band_of_its_spin_eV": 0.0, "distance_to_the_valence_top_of_the_other_spin_eV": 2.6}, "ground_state": {"method": "r²SCAN+rVV10", "program": "dft", "energy_above_hull_meV_per_atom": 54, "magnetic_order": "ferromagnetic", "kind_of_order_is_decided_in_this_method": false}, "notes_on_the_results": {"notes": ["The gap of these bands, 0.51 eV, is well under HSE06's, 1.69, so their edges may be other states than the real ones, or have other shapes.", "The remaining notes are on the crystal's structure and ground state.", "The magnetic order is undecided, since the lowest states are too close to rank with confidence."], "on_the_method": {"known_error": "We have no test on magnets or on bands as narrow as its electrons' and holes', whose masses depend strongly on the functional, and whose real carriers often hop as small polarons."}}, "run_times": {"this_property": ["r²SCAN+rVV10 single point with band energies, 5 runs (18 atoms, 108 k-points, spin-polarised): from 15 s (bands at 1 k-point) to 81 s (bands at 320 k-points) on 16 vCPUs, summing to 3.0 min.", "BoltzTraP2, band interpolation and Boltzmann transport (18 atoms, 8 bands, 70 irreducible k-points): 3 s on 4 vCPUs (AMD EPYC).", "Together these used 47 vCPU-minutes."]}}